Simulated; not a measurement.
{"formula": "AcPd2F8", "space_group": "Immm", "property": "Bader charges", "method": {"name": "r²SCAN, with Bader's analysis of the density", "program": "our DFT code", "known_error": "In our tests on over 100 crystals, our DFT code's and VASP's mean charges of an element differed by 0.01 e in the median, and by about 0.3 e at most, in perchlorates, where our DFT code's match a calculation with all the electrons."}, "notes": ["Sites are numbered by element in the order of the structure's list, and are given only where an element's atoms differ by 0.05 e or more.", "A Bader charge is not an oxidation state: in a salt it's usually smaller, and in an alloy it also counts how the atoms share the space.", "Our own script averages the atoms' charges, and gives any maximum of the density on a bond between two like atoms of a non-metal or metalloid to those atoms.", "Electrons between the atoms, as in an electride, count as an atom's unless the density has a maximum there.", "The values leave out spin–orbit coupling."], "caution": "The crystal's structure or ground state is in some doubt; see the notes after the results.", "values": {"mean_charges_e": {"Pd": 1.4, "Ac": 2.53, "F": -0.66}, "charges_of_unlike_sites_e": {"F1": -0.76, "F2": -0.6, "F3": -0.65}, "mean_basin_volumes_Å3": {"Pd": 13.2, "Ac": 20.7, "F": 14.1}}, "structure": {"cell": {"a": 4.106, "b": 8.086, "c": 9.743}, "sites": [["Pd", "4i", 0, 0, 0.3689], ["Ac", "2b", 0, 0.5, 0.5], ["F", "4i", 0, 0, 0.1436], ["F", "4j", 0.5, 0, 0.3568], ["F", "8l", 0, 0.2386, 0.3636]], "relaxed_in": "r²SCAN", "starting_structure": "a calculated one from the Alexandria database"}, "ground_state": {"method": "r²SCAN", "program": "our DFT code", "energy_above_hull_meV_per_atom": 84, "magnetic_order": "none"}, "notes_on_the_results": {"notes": ["The remaining notes are on the crystal's structure and ground state.", "The crystal's relaxation began in space group P-1 with 11 atoms in the primitive cell, and ended within 0.03 Å of the higher symmetry of space group Immm.", "In our runs, under 1% of the halogen-rich crystals that began from a measured structure were metals without moments. So the real crystal may distort, split its valences or take moments, and have a gap, though HSE06 seldom opened one in such a metal's own structure."]}, "run_times": {"this_property": ["Our DFT code, r²SCAN single point with Bader charges (11 atoms, 576 k-points): 71 s on 4 vCPUs (Intel Xeon)."]}}